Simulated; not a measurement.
{"property": "charge levels of a point defect", "host": "rutile SnO₂", "formula": "SnO2", "space_group": "P4_2/mnm", "defect": "In on a site of Sn", "symbol": "In_Sn", "method": "The defects' values and the gaps are calculated by DFT, and not measured. The main ones are the hybrid HSE06's, with PBE0's and r²SCAN's beside them where those were obtained. The program is the DFT code, a plane-wave PAW code, at 420 eV, with one mean-value k-point in each supercell. In every functional the cell is held at r²SCAN's lattice, and the host's sites and the distances between them are r²SCAN's. At each charge r²SCAN relaxed many starts in the small cell (sites, bonds made or broken, spins and random moves), and the best of those in the main cell. HSE06 then relaxed the best few at the charges that might be stable, with further starts where a carrier might settle on one atom. PBE0, whose gap is wider, relaxed HSE06's lowest states again. Charged cells have Kumagai and Oba's correction (Phys. Rev. B 89, 195205), by our own code, with the static permittivity. Band edges are the perfect crystal's in the same functional, a hybrid's from a coarse mesh plus r²SCAN's change to a fine one, and they aren't shifted to the measured gap. As a check of the size, r²SCAN's lowest structures were relaxed again in the large cell. There is no spin–orbit coupling, dispersion term or vibrational energy. Each run's spin is collinear and fixed. Open shells with no net spin were tried only on dangling bonds in a covalent crystal, or where some moments had turned over by themselves. Holes on separate anions were mostly tried only with parallel spins, so their net spin is undecided.", "known_error": "Against 60 measured levels of pairs, most of them in Si and none a deep one in an oxide, this method's HSE06 missed by 0.09 eV on average and by at most 0.42, so close levels or spins may be in the wrong order, and 14 of the 60 came out metastable or at or beyond a band's edge. Against 18 measured binding energies HSE06 missed by 0.21 eV on average and by at most 0.74, nearly always binding too strongly. Other functionals' values weren't checked against measurements. Levels in wide-gap oxides and nitrides are probably less sure, since they move with the share of exact exchange. The large cell moved about 95% of r²SCAN's levels and bindings by 0.09 eV or less, though it tends to move a layered host's further. Searching 61 defects again, with three times the random moves, found a lower state in HSE06 for 5 of them, by 0.2 to 0.5 eV, and at 7 of 183 stable charges.", "definitions": "Each charge has the lowest sites, shape and spin that were found for it, so a level may join states on unlike sites. Levels are thermodynamic. Stable charges, structures and unlabelled values are HSE06's. A level at or just beyond an edge is of a localised state, and may lie inside the real gap, above all where HSE06's is too narrow. Another functional's values are for the same charges, from its own valence band, and may lie outside its own gap. They're left out where no such state was obtained in it, or its lowest isn't counted. A state isn't counted if a carrier has over 30% of its weight spread on the far half of the atoms, so shallow, hydrogen-like levels are missing, and such a donor or acceptor shows as charged across the gap. Nor is one in which the host breaks down at an extreme charge, by joining its anions with more holes than the parts bring or by further atoms leaving their sites, though most that have a milder charge's shape do count, as do most pairs with v_O at +2. Such states weren't searched in full. A state's energy is its cell's less the perfect cell's, with its electrons exchanged at the valence band's top and no reservoir for its atoms. Its nearest atoms are in Å from its middle. An atom's moment is the spin in its share of the cell, which can be a neighbour's dangling bond's. A small v is a vacancy.", "notes_with_values_in_HSE06_unless_they_name_another_method": [], "band_gap_eV": {"HSE06": 2.84, "PBE0": 3.55, "r2SCAN": 1.77}, "stable_charges_in_HSE06": [1, 0, -1], "charge_transition_levels": [{"transition": "(+1/0)", "above_valence_band_eV": {"HSE06": 0.27, "PBE0": 0.66}, "below_conduction_band_in_HSE06_eV": 2.57}, {"transition": "(0/-1)", "above_valence_band_eV": {"HSE06": 0.53, "PBE0": 0.92}, "below_conduction_band_in_HSE06_eV": 2.31}], "states": [{"method": "HSE06", "charge": 2, "stable_for_fermi_levels_eV": null, "net_spin_μB": 3, "structure": "One In lies 0.33 Å from a 6-fold site of Sn, with 6 O at 2.03 to 2.30 Å. Its largest moments, in μB, are 0.91 on O, 0.91 on O and 0.91 on O.", "energy_eV": {"HSE06": 429.523}, "of_which_Kumagai_Oba_correction_eV": 0.552}, {"method": "HSE06", "charge": 1, "stable_for_fermi_levels_eV": [0.0, 0.27], "net_spin_μB": 2, "structure": "One In lies on a 6-fold site of Sn, with 6 O at 2.06 to 2.30 Å. Its largest moments, in μB, are 0.91 on O and 0.91 on O.", "energy_eV": {"HSE06": 429.249}, "of_which_Kumagai_Oba_correction_eV": 0.139, "nearest_atoms": ["In 0.00 0.00 0.00", "O -0.79 0.79 -1.73", "O -0.79 0.79 1.73", "O 1.68 1.26 0.00", "O -1.24 -1.70 0.00", "O 1.13 -1.13 1.65", "O 1.13 -1.13 -1.66"], "next_state_found": {"method": "HSE06", "higher_by_eV": {"HSE06": 0.16}, "net_spin_μB": 2, "structure": "One In lies on a 6-fold site of Sn, with 6 O at 2.10 to 2.22 Å. Its largest moments, in μB, are 0.88 on O and 0.88 on O."}}, {"method": "HSE06", "charge": 0, "stable_for_fermi_levels_eV": [0.27, 0.53], "net_spin_μB": 1, "structure": "One In lies on a 6-fold site of Sn, with 6 O at 2.08 to 2.29 Å. Its largest moments, in μB, are 0.90 on O.", "energy_eV": {"HSE06": 429.515}, "of_which_Kumagai_Oba_correction_eV": 0, "nearest_atoms": ["In 0.00 0.00 0.00", "O -0.89 0.89 1.66", "O 1.59 1.40 -0.08", "O -1.39 -1.60 -0.08", "O -0.86 0.86 -1.74", "O 1.01 -1.01 1.60", "O 1.04 -1.04 -1.75"], "next_state_found": {"method": "HSE06", "higher_by_eV": {"HSE06": 0.09}, "net_spin_μB": 1, "structure": "One In lies on a 6-fold site of Sn, with 6 O at 2.05 to 2.25 Å. Its largest moments, in μB, are 0.89 on O."}}, {"method": "HSE06", "charge": -1, "stable_for_fermi_levels_eV": [0.53, 2.84], "net_spin_μB": 0, "structure": "One In lies on a 6-fold site of Sn, with 6 O at 2.13 to 2.15 Å.", "energy_eV": {"HSE06": 430.044}, "of_which_Kumagai_Oba_correction_eV": 0.176, "nearest_atoms": ["In 0.00 0.00 0.00", "O -1.51 -1.51 0.00", "O 1.51 1.50 0.00", "O -0.94 0.94 -1.68", "O -0.94 0.94 1.68", "O 0.95 -0.95 -1.68", "O 0.95 -0.95 1.68"]}], "search": {"charges_tried": [-3, -2, -1, 0, 1, 2], "r2SCAN_relaxations_in_the_small_cell": 265, "r2SCAN_relaxations_in_the_main_cell": 16, "HSE06_relaxations": 20}, "host_crystal": {"lattice": "relaxed in r²SCAN", "primitive_cell_Å": ["0.0000 0.0000 3.2003", "4.7600 0.0000 0.0000", "0.0000 4.7600 0.0000"], "atoms_Å": ["Sn 0.0000 0.0000 0.0000", "Sn 2.3800 2.3800 1.6002", "O 1.4560 1.4560 0.0000", "O 3.3040 3.3040 0.0000", "O 0.9240 3.8361 1.6002", "O 3.8361 0.9240 1.6002"], "static_permittivity_in_r2SCAN_xx_yy_zz": [11.9, 11.9, 9.6], "supercells": {"small": {"atoms": 72, "nearest_image_Å": 9.6}, "main": {"atoms": 120, "nearest_image_Å": 12.4, "matrix": [[-2, 2, -1], [2, -1, -2], [-2, -2, 1]], "k_point": [0.188, -0.23, 0.25]}, "large": {"atoms": 288, "nearest_image_Å": 16.5}}}, "run_times": ["search of many r²SCAN relaxations, four at a time, in the small cell, 6 runs (72 atoms): 350 to 1,323 s each on 16 vCPUs (AMD EPYC).", "r²SCAN relaxation, in the main cell, 17 runs: 39 to 186 s each on 8 vCPUs (AMD EPYC).", "HSE06 band edges, in the primitive cell (6 atoms): 9 s on 32 vCPUs (AMD EPYC).", "r²SCAN band edges, in the primitive cell, 2 runs (6 atoms): 8 s each on 32 vCPUs (AMD EPYC).", "HSE06 relaxation, in the main cell, 21 runs: 5 to 27 s each on one H100.", "r²SCAN relaxation, in the large cell, 4 runs: 4 to 8 s each on one H100.", "PBE0 relaxation, in the main cell, 5 runs: 5 to 9 s each on one H100.", "PBE0 band edges, in the primitive cell (6 atoms): 8 s on 32 vCPUs (AMD EPYC)."]}